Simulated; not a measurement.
{"formula": "Sc3TiRh4", "space_group": "P4/mmm", "property": "optical response and colour of a metal", "method": {"name": "r²SCAN", "program": "dft", "known_error": "In our tests on 21 metals, its reflectance near 633 nm missed the measured one by 4 percentage points in the median, but by 19 to 28 in copper, TiN and AuAl₂, and in an earlier test by 38 in VN."}, "notes": ["The spectrum is that of independent particles, without local fields or spin–orbit coupling. The free electrons' damping isn't calculated, but taken as 0.1 eV. The transitions between bands are smeared by 0.1 eV, and their lifetimes, which would smooth peaks and dips, are left out.", "A reflectance is a flat surface's at normal incidence, and the colour is that of its mirror reflection in daylight. They and ε are means over polarisations. The film is free-standing and has that mean ε, and the sunlight is AM1.5G. The sphere is far smaller than the wavelength, and a value for a range is a mean over photon energy. The dip is the lowest clear local minimum from 390 to 750 nm, and its place is only rough.", "The lowest plasmon is taken as the first energy at which ε₁ rises through zero with an ε₂ under 2, or under 5 if that zero is sharp. The strongest peak of energy loss can lie far higher. Over 8 eV ε₁ often grazes zero, so the plasmon can be many eV wide, and another zero could have counted. Its energy hasn't been tested against measurement."], "structure": {"cell": {"a": 3.162, "c": 12.9}, "sites": [["Sc", "1a", 0, 0, 0], ["Sc", "2g", 0, 0, 0.2524], ["Ti", "1b", 0, 0, 0.5], ["Rh", "2h", 0.5, 0.5, 0.1279], ["Rh", "2h", 0.5, 0.5, 0.3859]], "relaxed_in": "r²SCAN", "starting_structure": "a calculated one from the Alexandria database"}, "values": {"unscreened_plasma_energy_of_free_electrons_eV": 3.92, "least_unscreened_plasma_energy_over_polarisations_eV": 3.6, "polarisation_of_plasmon_and_onset": "along c", "lowest_plasmon_eV": 10.85, "interband_onset_eV": null, "reflectance_percent": {"450 nm": 37, "550 nm": 41, "633 nm": 50, "650 nm": 52}, "permittivity_at_633_nm": {"ε1": -2.3, "ε2": 12}, "dip_in_reflectance": {"wavelength_nm": 480, "reflectance_percent": 35}, "interband_ε2": {"0.5 eV": 88, "0.75 eV": 52, "1 eV": 31, "1.25 eV": 22, "1.5 eV": 18, "2 eV": 12, "3 eV": 11, "5 eV": 13}, "plasmonic_quality_−ε1/ε2_at_633_nm": 0.18, "colour_CIELAB": {"L*": 71, "a*": 7, "b*": 6, "C*": 9}, "sunlight_absorbed_by_an_opaque_piece_percent": 44, "daylight_through_a_10_nm_film_percent": 39, "width_of_hyperbolic_range_eV": 0.0, "absorption_of_a_small_sphere_in_water_um2_per_um3": {"400 to 700 nm": 17, "700 to 1350 nm": 6.5}, "mean_interband_ε2_from_800_to_2500_nm": 38}, "ground_state": {"method": "r²SCAN", "program": "dft", "energy_above_hull_meV_per_atom": 15, "magnetic_order": "none"}, "notes_on_the_results": {"notes": ["The free electrons' plasma energy is 3.92 eV (3.6 across c and 4.5 along c). The plasmon is given for light polarised along c, where the crystal conducts best. That polarisation's ε₁ first rises through zero at 2.29 eV, but with an ε₂ of 8.8 that is too damped to count as a plasmon. The lowest zero that is sharp, or has little loss, is the plasmon at 10.85 eV.", "Up to 8 eV, the mean ε₂ of the transitions between bands has a local peak of 21 at 4.0 eV. For light polarised along c, the ε₂ of the transitions between bands is already over 1 at 0.3 eV, the lowest energy that is looked at, so no onset is given. A clear window, in which it stays under 1 just above the plasmon, is looked for only where the plasmon lies under 5 eV.", "At 633 nm, depending on the polarisation, it reflects 48% across c and 54% along c, a contrast of 6 points.", "Between 0.5 and 5 eV, a small sphere of it in water absorbs with its most prominent peak at 2.28 eV, where its cross-section for each volume is 20 μm² per μm³ and ε is −0.10 + 8.8i for the polarisation that absorbs most. By 5 eV that cross-section has risen further, to 39. The sphere's plasmon needs ε₁ near −3.5 and a small ε₂.", "From 4.20 eV to 4.45 eV, ε₁ is negative for one polarisation and positive for another, and that is the widest of several such stretches. But to count as hyperbolic it has to be larger in size than ε₂ in both, and no such range is 0.05 eV wide. Within that stretch it comes nearest at 4.28 eV, where ε is −0.81 + 20i across c and 0.78 + 19i along c."]}, "run_times": {"this_property": ["r²SCAN single point with independent-particle optics (8 atoms, 484 k-points, 242-point k-mesh for the optics, 139 bands, k·p interpolation between the k-points): 93 s on 4 vCPUs (AMD EPYC)."]}}